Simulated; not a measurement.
{"formula": "CaTe2F10", "space_group": "C2/c", "property": "refractive index and optical absorption", "method": {"name": "r²SCAN+rVV10 by independent particles, moved to HSE06's gap, without excitons, local fields, phonons or spin–orbit coupling", "program": "dft", "known_error": "In our tests on 54 crystals with direct gaps over 1.2 eV, it missed the refractive index measured below the gap by 3% on average, while Abbe numbers were about a quarter too high, and absorption near the edge was often only half the measured."}, "notes": ["Local fields would lower the index and the absorption most for light polarised perpendicular to its layers. In our tests on four layered semiconductors, that index less the one within the layers was 0.2 to 0.6 too high, so a large birefringence may be half the real one, and a small one many times too small or of the wrong sign. If p, d or f levels of Te form a band edge, spin–orbit coupling mixes them, which can brighten a weak or forbidden transition, though not one that parity forbids.", "The onsets rest on HSE06's gap, which is too narrow in such halides, and leave out excitons, which lower a real edge and so take back part of that error. In our tests on five, that gap lay from 1.5 eV under the measured edge of absorption to 0.3 above it.", "Coordinates of k are in the reciprocal axes of the conventional cell.", "The remaining notes are on the crystal's structure and ground state.", "The gap of a halide in r²SCAN+rVV10 is typically 25 to 35% too narrow, by our tests."], "caution": "Some of these results are doubtful; see the notes after them.", "structure": {"cell": {"a": 17.511, "b": 4.269, "c": 10.123, "beta": 111.02}, "sites": [["Ca", "4e", 0, 0.1287, 0.25], ["Te", "8f", 0.1538, 0.4985, 0.549], ["F", "8f", 0.0612, 0.227, 0.511], ["F", "8f", 0.0658, 0.3386, 0.8614], ["F", "8f", 0.0939, 0.3029, 0.1593], ["F", "8f", 0.1733, 0.167, 0.429], ["F", "8f", 0.1978, 0.2177, 0.706]], "relaxed_in": "r²SCAN+rVV10", "starting_structure": "a calculated one from the Open Quantum Materials Database"}, "values": {"refractive_index_at_long_wavelengths": 1.63, "electronic_permittivity": 2.66, "refractive_index_at_589_nm": 1.65, "refractive_index_at_589_nm_by_polarisation": {"along a": 1.63, "along b": 1.63, "perpendicular to the ab plane": 1.69}, "birefringence_at_long_wavelengths": 0.057, "birefringence_at_589_nm": 0.061, "abbe_number": 49, "onset_of_direct_absorption_at_1_per_μm_eV": 6.94, "onset_above_band_gap_eV": 0.17, "onset_of_direct_absorption_at_10_per_μm_eV": 7.03, "direct_absorption_at_589_nm_per_μm": 0, "efficiency_of_an_ideal_solar_cell_0.5_μm_thick_by_direct_absorption_percent": 0.0}, "ground_state": {"method": "r²SCAN+rVV10", "program": "dft", "energy_above_hull_meV_per_atom": 9, "magnetic_order": "none"}, "notes_on_the_results": {"notes": ["Every transition is moved up by 1.00 eV, which makes the least direct gap 6.93 eV, as in HSE06. The band gap in HSE06 is 6.78 eV, and without phonons nothing is absorbed between the two.", "The transition across r²SCAN+rVV10's least direct gap, at a point near k = (1, 0.35, 0), is weak: its Kane energy 2|p|²/m is 0.24 eV, as a mean over polarisations. The first transition at that point whose mean Kane energy is 1 eV or more lies 0.16 eV higher. But absorption is strong just above that gap, so the transition across the least direct gap doesn't describe the edge.", "The polarisations' onsets lie close together: their spread, from where one reaches 1 per μm to where all do, is 0.03 eV.", "Up to 14 eV, the mean ε₂, smoothed by 0.1 eV, has 5 peaks, of which the lowest in energy and the most prominent are 3.3 at 7.6 eV, 3.6 at 8.6 eV, 2.5 at 10.2 eV and 2.3 at 11.7 eV.", "Spin–orbit coupling, which is left out, narrows the least direct gap by 0.10 eV, and may move the onsets by as much.", "The remaining notes are on the crystal's structure and ground state.", "The crystal's relaxation moved far from the starting structure."]}, "run_times": {"this_property": ["HSE06 single point with band energies (26 atoms, 20 k-points, bands at 7 k-points): 27 s on 16 vCPUs (AMD EPYC).", "r²SCAN+rVV10 single point with independent-particle optics (26 atoms, 60 k-points, 204 bands, k·p interpolation between the k-points): 31 s on 16 vCPUs (AMD EPYC).", "r²SCAN+rVV10 single point with independent-particle optics (26 atoms, 60 k-points, 1 k-point for the optics, 63 empty bands): 20 s on 16 vCPUs (AMD EPYC).", "Together these used 21 vCPU-minutes."]}}